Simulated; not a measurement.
{"formula": "Rb4SiTe4", "space_group": "P4_2/nmc", "property": "phonon spectrum", "method": {"name": "harmonic phonons by finite displacements in r²SCAN+rVV10", "program": "The DFT code for the forces and phonopy 4.13 for the interpolation, with our own scripts for the force constants and sums", "known_error": "In our tests of r²SCAN on insulators without moments, the highest optical frequency at Γ, without any longitudinal shift, was typically 1.3% from the measured one (91 crystals) and the entropy at 298 K 1.2% (62), with nine in ten within about 6 and 4%, but one soft polar mode was 30% too low."}, "notes": ["The force constants are from frozen waves at 6 distinct wavevectors, on a superlattice that is at least 15 Å across.", "The LO–TO splitting is from Born charges and ε∞ found by perturbation theory with r²SCAN.", "The optical frequencies at Γ are without the shift of the longitudinal modes.", "The sums over the modes are given whether or not the crystal survives to each temperature, and leave out anharmonicity and thermal expansion.", "An instability between the calculated wavevectors could be missed, as could a weak one to a uniform strain.", "The Debye temperature is that of a Debye spectrum with the same mean frequency, and can lie far from the usual one, which rests on the sound waves.", "The dispersion's lines are in the reciprocal axes of the conventional cell, and run from Γ up to the wave that doubles the primitive cell. A point with * is interpolated, which is least sure for the lowest branches, and can make a real mode imaginary. At ζ = 0 the longitudinal modes have their shift for that direction.", "The values leave out spin–orbit coupling.", "The remaining notes are on the crystal's structure and ground state.", "The gap in r²SCAN+rVV10 is typically 20 to 30% too narrow, by our tests.", "With spin–orbit coupling a gap in r²SCAN+rVV10 is usually too narrow, so it needn't be nearer the real one than the gap without."], "caution": "The crystal's structure or ground state is in some doubt; see the notes after the results.", "structure": {"origin_choice": 2, "cell": {"a": 10.085, "c": 7.509}, "sites": [["Rb", "8g", 0.25, 0.0218, 0.5808], ["Si", "2a", 0.75, 0.25, 0.75], ["Te", "8g", 0.25, 0.5394, 0.0667]], "relaxed_in": "r²SCAN+rVV10", "starting_structure": "a calculated one from the Alexandria database"}, "values": {"has_imaginary_modes": false, "highest_frequency_cm-1": 353, "optical_frequencies_at_gamma_cm-1": [19, 25, 25, 26, 42, 42, 50, 52, 52, 52, 53, 57, 57, 57, 62, 62, 63, 63, 64, 64, 70, 70, 70, 78, 79, 79, 80, 82, 82, 83, 84, 88, 88, 89, 90, 94, 95, 102, 102, 104, 104, 104, 108, 153, 153, 337, 338, 341, 341, 342, 342], "highest_longitudinal_frequency_at_gamma_cm-1": 352, "frequencies_at_zone_boundary_cm-1": {"M": [14, 14, 15, 15, 30, 30, 35, 35, 47, 47, 49, 49, 50, 50, 59, 59, 61, 61, 64, 64, 65, 65, 69, 69, 71, 71, 78, 78, 78, 78, 84, 84, 85, 85, 86, 86, 92, 92, 92, 92, 103, 103, 104, 104, 106, 106, 154, 154, 331, 331, 337, 337, 353, 353], "X": [16, 16, 31, 31, 33, 33, 37, 37, 37, 37, 39, 39, 53, 53, 55, 55, 59, 59, 61, 61, 63, 63, 71, 71, 74, 74, 76, 76, 77, 77, 85, 85, 86, 86, 89, 89, 89, 89, 96, 96, 103, 103, 104, 104, 106, 106, 153, 153, 334, 334, 341, 341, 349, 349], "Z": [22, 22, 26, 26, 35, 35, 42, 42, 45, 45, 51, 51, 55, 55, 57, 57, 60, 60, 60, 60, 61, 61, 70, 70, 70, 70, 70, 70, 76, 76, 85, 85, 87, 87, 90, 90, 90, 90, 97, 97, 100, 100, 105, 105, 106, 106, 153, 153, 336, 336, 343, 343, 344, 344], "A": [31, 31, 31, 31, 39, 39, 42, 42, 46, 46, 46, 46, 52, 52, 55, 55, 60, 60, 60, 60, 65, 65, 65, 65, 73, 73, 73, 73, 78, 78, 80, 80, 86, 86, 90, 90, 90, 90, 92, 92, 103, 103, 103, 103, 105, 105, 154, 154, 334, 334, 343, 343, 343, 343], "R": [32, 32, 34, 34, 37, 37, 41, 41, 42, 42, 49, 49, 51, 51, 53, 53, 58, 58, 60, 60, 64, 64, 65, 65, 73, 73, 75, 75, 80, 80, 83, 83, 85, 85, 89, 89, 92, 92, 93, 93, 102, 102, 104, 104, 106, 106, 153, 153, 337, 337, 340, 340, 344, 344]}, "dispersion_cm-1": {"(ζ, 0, 0)": {"ζ = 0": [0, 0, 0, 19, 25, 25, 26, 42, 42, 51, 52, 52, 52, 53, 57, 57, 58, 61, 62, 63, 63, 63, 64, 70, 70, 70, 78, 79, 79, 80, 82, 82, 83, 84, 88, 89, 90, 94, 95, 101, 102, 102, 104, 104, 106, 108, 153, 153, 337, 338, 341, 342, 342, 352], "ζ = 1/4*": [8, 16, 20, 23, 25, 28, 31, 39, 42, 44, 48, 48, 51, 53, 57, 58, 58, 58, 60, 62, 64, 65, 67, 70, 70, 72, 77, 78, 78, 81, 83, 83, 84, 85, 87, 89, 92, 92, 93, 100, 102, 102, 104, 105, 105, 108, 153, 153, 335, 336, 341, 342, 345, 352], "ζ = 1/2": [16, 16, 31, 31, 33, 33, 37, 37, 37, 37, 39, 39, 53, 53, 55, 55, 59, 59, 61, 61, 63, 63, 71, 71, 74, 74, 76, 76, 77, 77, 85, 85, 86, 86, 89, 89, 89, 89, 96, 96, 103, 103, 104, 104, 106, 106, 153, 153, 334, 334, 341, 341, 349, 349]}, "(ζ, ζ, 0)": {"ζ = 0": [0, 0, 0, 19, 25, 25, 26, 42, 42, 51, 52, 52, 52, 53, 57, 57, 58, 61, 62, 63, 63, 63, 64, 70, 70, 70, 78, 79, 79, 80, 82, 82, 83, 84, 88, 89, 90, 94, 95, 101, 102, 102, 104, 104, 106, 108, 153, 153, 337, 338, 341, 342, 342, 352], "ζ = 1/4*": [10, 10, 20, 27, 29, 34, 35, 36, 37, 42, 43, 50, 50, 54, 57, 57, 59, 61, 61, 62, 63, 66, 68, 69, 71, 74, 75, 77, 78, 80, 82, 83, 85, 87, 88, 90, 90, 93, 93, 96, 103, 103, 103, 105, 105, 107, 153, 153, 334, 334, 340, 340, 348, 352], "ζ = 1/2": [14, 14, 15, 15, 30, 30, 35, 35, 47, 47, 49, 49, 50, 50, 59, 59, 61, 61, 64, 64, 65, 65, 69, 69, 71, 71, 78, 78, 78, 78, 84, 84, 85, 85, 86, 86, 92, 92, 92, 92, 103, 103, 104, 104, 106, 106, 154, 154, 331, 331, 337, 337, 353, 353]}, "(0, 0, ζ)": {"ζ = 0": [0, 0, 0, 19, 25, 25, 26, 42, 42, 51, 52, 52, 52, 53, 57, 57, 57, 61, 62, 63, 63, 63, 70, 70, 70, 70, 78, 79, 79, 80, 82, 82, 83, 84, 88, 88, 90, 94, 95, 102, 102, 104, 104, 104, 105, 108, 153, 153, 338, 341, 341, 342, 342, 346], "ζ = 1/4*": [12, 12, 25, 27, 27, 29, 35, 44, 45, 45, 46, 46, 53, 57, 58, 58, 58, 60, 60, 61, 64, 64, 66, 70, 70, 71, 73, 76, 78, 78, 83, 83, 84, 86, 89, 89, 91, 92, 94, 101, 101, 102, 104, 105, 105, 108, 153, 153, 338, 338, 339, 344, 344, 345], "ζ = 1/2": [22, 22, 26, 26, 35, 35, 42, 42, 45, 45, 51, 51, 55, 55, 57, 57, 60, 60, 60, 60, 61, 61, 70, 70, 70, 70, 70, 70, 76, 76, 85, 85, 87, 87, 90, 90, 90, 90, 97, 97, 100, 100, 105, 105, 106, 106, 153, 153, 336, 336, 343, 343, 344, 344]}}, "density_of_states": {"bin_width_cm-1": 20, "percent_of_modes": [2, 12, 20, 21, 19, 11, 0, 4, 0, 0, 0, 0, 0, 0, 0, 0, 5, 6]}, "mean_frequency_cm-1": 101, "mean_frequency_by_element_cm-1": {"Rb": 68, "Si": 314, "Te": 81}, "debye_temperature_of_the_mean_frequency_K": 194, "widest_gap_cm-1": 177, "branch_groups": [{"branches": 46, "range_cm-1": [0, 108], "kinetic_energy_percent": {"Rb": 52, "Te": 47}}, {"branches": 2, "range_cm-1": [153, 154], "kinetic_energy_percent": {"Te": 98}}, {"branches": 6, "range_cm-1": [331, 353], "kinetic_energy_percent": {"Si": 90}}], "zero_point_energy_meV_per_atom": 18.8, "vibrational_free_energy_meV_per_atom": {"50 K": 16, "100 K": 6, "200 K": -28, "298 K": -75, "600 K": -261, "1000 K": -567}, "vibrational_entropy_J_per_K_mol_atoms": {"50 K": 12.3, "100 K": 25.1, "200 K": 40.4, "298 K": 49.9, "600 K": 67.1, "1000 K": 79.7}, "isochoric_heat_capacity_J_per_K_mol_atoms": {"50 K": 15.7, "100 K": 20.6, "200 K": 23.3, "298 K": 24.1, "600 K": 24.7, "1000 K": 24.9}, "isochoric_specific_heat_at_298_K_J_per_g_K": 0.247, "mean_on_site_force_constant_N_per_m": {"Rb": 25, "Si": 174, "Te": 72}, "rms_displacement_along_one_axis_at_298_K_Å": {"Rb": 0.183, "Si": 0.14, "Te": 0.167}, "rms_displacement_along_one_axis_at_0_K_Å": {"Rb": 0.058, "Si": 0.053, "Te": 0.049}, "rms_displacement_by_axis_at_298_K_Å": {"Rb": {"c": 0.19, "perpendicular to c": 0.179}, "Si": {"c": 0.146, "perpendicular to c": 0.137}, "Te": {"c": 0.176, "perpendicular to c": 0.162}}}, "ground_state": {"method": "r²SCAN+rVV10", "program": "dft", "energy_above_hull_meV_per_atom": 19, "magnetic_order": "none"}, "notes_on_the_results": {"notes": ["The zone's boundary is listed only where a wave doubles the cell. The softest mode there has 63% of its kinetic energy on Te and 34% on Rb, and moves the atoms mostly along c.", "The remaining notes are on the crystal's structure and ground state.", "The crystal lies 19 meV per atom above another structure of this formula, one built by analogy with a form of Cs₄SiTe₄, in space group P-43n."]}, "run_times": {"this_property": ["r²SCAN+rVV10 single point (18 atoms, 32 k-points): 38 s on 4 vCPUs (Intel Xeon).", "r²SCAN+rVV10 single point, 39 runs: from 12 s (18 atoms, 32 k-points) to 87 s (36 atoms, 16 k-points) on 16 vCPUs, summing to 30 min.", "r²SCAN DFPT permittivity and Born charges with their ground state (18 atoms, 24 k-points, further k-points of its own for the field's response): 41 s on 16 vCPUs (Intel Xeon).", "phonopy, phonon spectrum and thermal properties from given force constants (18 atoms): 4 s on 4 vCPUs (Intel Xeon).", "phonopy, phonon density of states from given force constants (18 atoms): 3 s on 4 vCPUs (Intel Xeon).", "phonopy, phonon dispersion from given force constants (18 atoms): 3 s on 4 vCPUs (Intel Xeon).", "Together these used 8.2 vCPU-hours."]}}